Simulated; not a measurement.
{"film": "amorphous Ga–Zn oxide (Ga:Zn = 5:1)", "defect": "one N in place of an O", "series": "N atoms in place of O in amorphous Ga–Zn oxide (Ga:Zn = 5:1), from site to site", "method": "Plane-wave PAW DFT in our DFT code, at the one k-point (¼, ¼, ¼) and at the film's own fixed lattice. r²SCAN found the structures, with the middle of a smooth cutoff at 330 eV in the searches and then at 540 eV. HSE06, DD-PBE0 and HISS are single points at those structures, at 510 eV. DD-PBE0 has 1/ε∞ = 0.309 of exact exchange, by the film's calculated ε∞, and HISS is a double range-separated hybrid. An even number of electrons was relaxed without spin, and then tested for a lower magnetic state in r²SCAN, but not in the hybrids. \"HSE06, relaxed\" is no single point, but has each structure converged again in HSE06. At each charge DFT relaxed starting structures about the site. Where a first round of those gave a form of the wanted sort, with an even number of electrons, a learned potential proposed more. The lowest form of that sort was taken, which needn't be the lowest in the cell. Where hops were searched, it then settled, step by step, into any lower minimum that it reaches with its charge kept, either over less than 0.2 eV or, if that minimum is no hop away, by a way no higher than its lowest hop. The film wasn't annealed about it. At −1 it's the ion N³⁻ at the chosen O's site, or within 2.5 Å of it. At 0 that N has one hole, and at +1 it's bonded to a neighbouring O, wherever the two then lie. A lone N with two holes, or one that is bonded to several O, wasn't searched. A single hole counts as trapped if two atoms have at least 0.45 of its spin in r²SCAN, by Hirshfeld's moments. r²SCAN tends to spread a hole, and to distort the film too little about it. It may find none where a hybrid would, and the hybrids' single points may bind one too weakly. That, or a missed form, would make the correlation energy U too low. A formation energy has the Fermi level at the same method's conduction edge, counts N from ½N₂ and O from ½O₂ at rest, and has Kumagai and Oba's correction for a charge's images. A level (q/q′) is the Fermi level at which those charges' lowest forms tie. Unless they say otherwise, levels are counted from the same method's conduction edge in the perfect cell, with its atoms at rest, so a positive one is in the band. The valence edge is that cell's highest filled level, and a level under it means that the holes would rather be in the band. Two charges' forms may lie at different places, and what is calculated from both then includes the energy of that move. The edges are from a 2×2×2 mesh through Γ. Electrons that spread over more than a quarter of the atoms are the band's, and give no value. Atoms' charges and spins, lengths and harmonic wavenumbers are r²SCAN's, the last with all but the defect's own atoms held. A free energy adds the ideal gases, those atoms' modes and an O₂'s spin states, less the chosen O's three modes for each O of the film that those atoms include or replace, and no other change in the film's vibrations or edges. To see whether the glass itself had relaxed, each of r²SCAN's forms was undone and relaxed, which can miss a gain. A form one hop away wasn't, and may include one. It's the end of a hop that was recorded, and others may end lower. In, Ga and Zn count as bonded to O, F or N within 2.65, 2.35 and 2.5 Å, and to Cl within 0.35 more. Two anions are bonded within 2.1 Å, or 2.3 with Cl. A metal's count of O leaves out an added O₂. Its bond to O is broken or made if it passes that length by 0.15 Å on both sides. Coordinates are in Å from the middle of the defect's anions, or from the O that has most of a lone hole, as are a form's distances to the chosen site and to other forms. The film's change leaves out any atom that is added or taken out, with its bonds.", "film's_making": "The film is modelled by 8 cubic, periodic and stoichiometric cells of 174 atoms, with no surface and no hydrogen of their own. A learned potential cooled each from a melt, at 10 K/ps from 1,900 to 700 K, at no pressure. r²SCAN relaxed the cells to zero pressure, though a cube keeps a shear stress of about 1 GPa, and aged them: it put a vacancy (neutral, and +2) or a proton at each O, or a hydride beside each metal atom, relaxed, undid that and relaxed again, and kept any form that was over 0.04 eV lower with no O–O or metal–metal bond. A wider search can still find lower ones. A sputtered or ALD film isn't made so, and its structure may differ.", "known_errors": "At 30 sites of ten such defects in three compositions, r²SCAN's search was repeated with up to twice the starts and other random shakes. Of their 55 forms, 51 kept their energy within 0.05 eV. The other four differed by 0.3 to 0.5 eV (20 to 35% of r²SCAN's mean gap), two each way, so a search can miss a lower form. In cells four times as large, relaxed again in r²SCAN at the lower cutoff and with no new search, 55 formation energies moved by 0.13 eV, and 39 levels by 0.12 (root mean squares; both about 9% of that gap). Those of charged added O, of two holes and of two trapped electrons moved by up to 0.5. At the same structures, 16 r²SCAN levels differed in VASP by 0.04 eV, and 47 formation energies by 0.08 (root mean squares; 3 and 6% of that gap). From each method's conduction edge, 27 two-electron levels of added O, and of N, F or Cl in an O's place, lay on average 0.60 eV higher in r²SCAN than in the RPA with G₀W₀'s edge, and 0.42 higher in HSE06 (20 and 14% of G₀W₀'s gap). DD-PBE0's and HISS's differed from the RPA's by 2 and 4% of it (root mean squares).", "lab_check": "No energy or level of this defect in an amorphous film was compared with a measurement, so those and their trends with composition are unchecked. In crystals, the enthalpies of making Zn₃N₂, GaN and InN from their metals' oxides and N₂, with O₂ given off, were compared with measured ones, at 298 K and with r²SCAN's harmonic modes. HSE06's were 8% too low (0.39 eV for each N; a root mean square), which misses our bar of 0.2 eV, DD-PBE0's 8%, r²SCAN's 6% and HISS's 3%. HSE06's changes between metals were off by 22% of the measured changes, within our bar of 50%. In crystalline ZnO, the (0/−1) level's depth under the conduction edge was compared with a measured optical threshold. HSE06's was 45% too shallow (0.95 eV), which misses our bar of 0.3 eV, r²SCAN's 72%, DD-PBE0's 30% and HISS's 27%, though a threshold can overstate a level's depth. There HSE06 puts most of the neutral form's hole on N, as is observed. The level's change between oxides is unchecked. HSE06's gap of amorphous InGaZnO₄ is 21% under measured ones, and DD-PBE0's and HISS's are 8 to 9% over.", "cell": {"atoms": "Ga60 Zn12 O102", "side_Å": 12.77, "film's_density_g/cm³": 5.2}, "site": "cell 1, site 136 (Ga3), an O that was chosen at random, apart from its cell's others", "that_O_in_the_perfect_film": {"its_metals_(and_how_many_O_each_has)": "Ga at 1.83 Å (4 O), Ga at 1.86 Å (4 O), Ga at 1.93 Å (5 O)", "Bader_charge_e": -1.3, "electron's_potential_energy_over_the_mean_at_O_eV": -0.29, "atoms_within_3.5_Å_of_it_xyz": "O 0.00 0.00 0.00; Ga -1.16 1.40 0.20; Ga 1.69 0.25 -0.74; Ga -0.45 -1.74 0.70; O 1.21 -1.84 1.67; O -0.35 2.15 1.75; O 0.24 -2.68 -0.77; O 2.61 0.77 0.89; O -2.37 -1.68 -0.19; O 0.16 0.28 -2.89; O -1.75 -0.53 2.38; O 1.90 1.79 -1.79; O -2.94 1.07 0.57; O -1.40 2.67 -1.03; Ga 1.64 1.92 2.01; O 2.95 -0.80 -1.50; Zn -1.37 -2.53 -1.83; Ga -0.87 0.95 3.20; O 0.99 0.61 3.28"}, "cell's_gap_eV": {"r²SCAN": 2.16, "HSE06": 3.38, "DD-PBE0": 4.69, "HISS": 4.34, "HSE06, relaxed": 3.43}, "calculated_static_permittivity_in_the_correction": 11.0, "charges": [{"charge": "+1", "starting_structures": "33, of which 3 shared their charge with a band, or had no bond to hold it", "it_is": "N bonded to an O", "bonds": ["O–N at 1.495 Å"], "its_anions": [{"atom": "O", "its_metals_(and_how_many_O_each_has)": "Ga at 2.00 Å (5 O), Ga at 2.01 Å (5 O), Zn at 2.41 Å (5 O)", "Bader_charge_e": -0.91}, {"atom": "N", "its_metals_(and_how_many_O_each_has)": "Ga at 1.92 Å (3 O), Ga at 1.94 Å (3 O), Ga at 2.03 Å (5 O)", "Bader_charge_e": -0.88}], "from_the_chosen_site_Å": 1.11, "film's_change": {"furthest_move": "Ga by 1.05 Å", "move_over_0.5_Å": "2 Ga, 4 O and 1 Zn", "bonds_broken": "4 Ga–O and 1 Zn–O", "bonds_made": "2 Ga–O and 1 Zn–O"}, "atoms_within_3.5_Å_xyz": "O 0.01 0.52 0.53; N -0.01 -0.52 -0.53; Ga -1.49 0.20 -1.52; Ga 1.77 -0.54 -1.33; Ga -0.78 0.04 2.31; Ga 1.79 0.99 1.34; Ga -0.48 -2.43 -0.01; O -1.18 2.03 -1.35; O 2.76 -0.11 0.23; O -1.82 -1.38 1.58; O 1.07 -0.24 2.69; Zn -1.27 2.57 0.66; O -2.95 0.32 -0.28; O 1.19 -2.67 0.94; O 2.04 2.52 0.13; O 2.00 1.00 -2.43; O -2.35 -2.14 -1.15; O -1.47 1.73 2.52", "its_own_atoms'_wavenumbers_cm⁻¹": [826, 716, 601, 470, 441, 332], "formation_energy_eV": {"r²SCAN": 5.72, "HSE06": 5.96, "DD-PBE0": 6.63, "HISS": 6.7, "HSE06, relaxed": 5.97}, "of_which_the_images'_correction_in_r²SCAN_eV": 0.1, "to_add_for_a_free_energy_eV": {"against": "1 bar of N₂ and 0.2 bar of O₂"}}, {"charge": "0", "starting_structures": "8, of which 1 shared their charge with a band, or had no bond to hold it", "its_anions": [{"atom": "N", "its_metals_(and_how_many_O_each_has)": "Ga at 1.88 Å (3 O), Ga at 1.91 Å (3 O), Ga at 1.94 Å (4 O)", "Bader_charge_e": -1.15, "spin": 0.77}], "atoms_with_at_least_0.1_of_the_hole's_spin": [{"atom": "N", "its_metals_(and_how_many_O_each_has)": "Ga at 1.88 Å (3 O), Ga at 1.91 Å (3 O), Ga at 1.94 Å (4 O)", "Bader_charge_e": -1.15, "spin": 0.77, "is_the_defect's_own_atom": true}], "from_the_chosen_site_Å": 0.04, "film's_change": {"furthest_move": "O by 0.12 Å"}, "atoms_within_3.5_Å_xyz": "N 0.00 0.00 0.00; Ga -1.20 1.43 0.22; Ga 1.74 0.29 -0.72; Ga -0.42 -1.76 0.71; O 1.22 -1.85 1.70; O -0.36 2.16 1.78; O 0.18 -2.72 -0.77; O 0.15 0.31 -2.82; O 2.61 0.80 0.94; O -2.46 -1.64 -0.22; O -1.80 -0.49 2.44; O 1.95 1.82 -1.78; O -2.98 1.10 0.61; O -1.46 2.73 -0.97; Ga 1.62 1.94 2.05; O 2.98 -0.77 -1.48; Zn -1.44 -2.53 -1.81; O 0.97 0.61 3.29; Ga -0.89 0.97 3.23", "formation_energy_eV": {"r²SCAN": 4.25, "HSE06": 4.34, "DD-PBE0": 4.34, "HISS": 4.39, "HSE06, relaxed": 4.34}}, {"charge": "−1", "starting_structures": "34", "it_is": "a nitride ion", "its_anions": [{"atom": "N", "its_metals_(and_how_many_O_each_has)": "Ga at 1.86 Å (3 O), Ga at 1.89 Å (3 O), Ga at 1.91 Å (3 O), Zn at 2.17 Å (4 O)", "Bader_charge_e": -1.55}], "from_the_chosen_site_Å": 0.6, "film's_change": {"furthest_move": "Zn by 1.21 Å", "move_over_0.5_Å": "2 Zn, 2 Ga and 2 O", "bonds_broken": "4 Ga–O and 2 Zn–O", "bonds_made": "2 Ga–O and 1 Zn–O"}, "atoms_within_3.5_Å_xyz": "N 0.00 0.00 0.00; Ga -1.21 1.38 -0.31; Ga -0.32 -1.00 1.57; Ga 1.80 0.57 -0.26; Zn -0.55 -1.80 -1.08; O 0.02 1.15 -2.50; O -2.51 -1.23 0.15; O 0.90 -2.67 -0.06; O 1.39 -1.33 2.23; O -1.58 -0.04 2.75; O 2.69 1.15 1.34; O -2.78 1.45 0.78; O -2.45 0.91 -1.91; O 3.04 -0.44 -1.12; O 2.13 2.11 -1.37; O -0.97 3.20 -0.33; O -0.07 2.52 2.22", "its_own_atoms'_wavenumbers_cm⁻¹": [740, 693, 412], "highest_filled_Kohn–Sham_level,_where_it's_over_the_valence_edge_and_lies_at_the_defect,_from_the_conduction_edge_eV": {"HISS": -3.74}, "formation_energy_eV": {"r²SCAN": 3.25, "HSE06": 2.97, "DD-PBE0": 2.5, "HISS": 2.79, "HSE06, relaxed": 2.94}, "of_which_the_images'_correction_in_r²SCAN_eV": 0.1, "to_add_for_a_free_energy_eV": {"against": "1 bar of N₂ and 0.2 bar of O₂"}}], "between_the_charges'_forms_in_r²SCAN_Å": {"+1 and 0": 1.2, "+1 and −1": 1.7, "0 and −1": 0.6}, "levels_from_the_conduction_edge_eV": {"(+1/−1)": {"r²SCAN": -1.24, "HSE06": -1.5, "DD-PBE0": -2.07, "HISS": -1.96, "HSE06, relaxed": -1.51}, "(+1/0)": {"r²SCAN": -1.47, "HSE06": -1.62, "DD-PBE0": -2.29, "HISS": -2.31, "HSE06, relaxed": -1.63}, "(0/−1)": {"r²SCAN": -1.0, "HSE06": -1.37, "DD-PBE0": -1.84, "HISS": -1.6, "HSE06, relaxed": -1.39}}, "those_levels_over_the_valence_edge_eV": {"(+1/−1)": {"r²SCAN": 0.93, "HSE06": 1.89, "DD-PBE0": 2.62, "HISS": 2.39, "HSE06, relaxed": 1.92}, "(+1/0)": {"r²SCAN": 0.69, "HSE06": 1.76, "DD-PBE0": 2.4, "HISS": 2.03, "HSE06, relaxed": 1.8}, "(0/−1)": {"r²SCAN": 1.16, "HSE06": 2.01, "DD-PBE0": 2.85, "HISS": 2.74, "HSE06, relaxed": 2.04}}, "correlation_energy_U,_the_second_electron's_level_less_the_first's_eV": {"r²SCAN": 0.47, "HSE06": 0.25, "DD-PBE0": 0.45, "HISS": 0.71, "HSE06, relaxed": 0.24}, "stablest_of_these_charges_at_the_conduction_edge,_before_any_hop": {"r²SCAN": "−1", "HSE06": "−1", "DD-PBE0": "−1", "HISS": "−1", "HSE06, relaxed": "−1"}, "those_methods_agree_on_it": true, "formation_energy_of_this_site's_bare_vacancy,_before_any_settling_elsewhere,_by_charge_eV": {"+2": {"r²SCAN": 5.91, "HSE06": 6.26, "DD-PBE0": 7.45, "HISS": 7.46, "HSE06, relaxed": 6.3}, "0": {"r²SCAN": 4.19, "HSE06": 4.04, "DD-PBE0": 4.21, "HISS": 4.58, "HSE06, relaxed": 4.04}}, "energy_of_filling_it_from_½N₂,_with_electrons_at_the_conduction_edge_eV": {"from charge 0 to −1": {"r²SCAN": -0.94, "HSE06": -1.08, "DD-PBE0": -1.72, "HISS": -1.79, "HSE06, relaxed": -1.1}, "from charge +2 to −1": {"r²SCAN": -2.67, "HSE06": -3.29, "DD-PBE0": -4.95, "HISS": -4.67, "HSE06, relaxed": -3.36}}, "notes": ["At charge −1, the film doesn't go back once the defect is undone, but in r²SCAN stays 0.12 eV over where it began."], "note_on_the_runs": "A run of rough relaxations has up to four, with the time of all and the steps of the longest.", "run_times": ["rough r²SCAN relaxations of a search, in our DFT code, 43 runs (174 atoms): 63 to 1,996 s each on 4 vCPUs (AMD EPYC, Intel Xeon).", "relaxations with a learned potential, and not DFT, 2 runs (174 atoms): 5 to 6 s each on one shared H100.", "r²SCAN relaxation and single point, in our DFT code, 5 runs (174 atoms): 211 to 324 s each on 8 vCPUs (AMD EPYC, Intel Xeon).", "single points in HSE06, DD-PBE0, HISS, with the search for lower states, in our DFT code, 4 runs (174 atoms): 40 to 81 s each on one H100.", "HSE06 relaxation and single point, in our DFT code, 4 runs (174 atoms): 22 to 48 s each on one H100.", "r²SCAN force constants by finite differences, in our DFT code, 3 runs (174 atoms): 251 to 434 s each on 8 vCPUs (AMD EPYC, Intel Xeon).", "the molecule N₂ in each method, with its modes, in our DFT code (2 atoms): 217 s on 8 vCPUs (AMD EPYC).", "the molecule O₂ in each method, in our DFT code (2 atoms): 44 s on one H200.", "single points in r²SCAN, HSE06, DD-PBE0, HISS, with the search for lower states, in our DFT code (174 atoms): 123 s on one H100.", "single points in HSE06, with the search for lower states, in our DFT code (174 atoms): 44 s on one H100."]}